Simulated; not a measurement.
{"formula": "Ca4DyO(BO3)3", "space_group": "Cm", "property": "second-order optical susceptibility", "method": {"name": "r²SCAN perturbation theory to third order, for the electrons at low frequency with the ions held", "program": "Our DFT code, with our own scripts for the figures over directions", "known_error": "In our tests on 17 crystals with gaps over 1.5 eV in r²SCAN, a main entry was typically 15% from the one measured with infrared light and at worst 3 times it, in NaNO₂, and small entries were far rougher."}, "notes": ["The response has local fields but no excitons, and keeps r²SCAN's own gap, which is about 5.1 eV on its k-mesh, though a mesh can miss the band edges.", "d is half of χ⁽²⁾, in Voigt's notation with x along a, y along b and z normal to both. Symmetry, and Kleinman's at low frequency, gives the entries that aren't listed, and all change sign in the inverted crystal.", "A powder's d is Kurtz and Perry's root mean square over orientations, which ignores phase matching. The largest d is a size, without its sign.", "The tests that give the known error had no compound of Dy.", "The remaining notes are on the crystal's structure and ground state.", "Dy is calculated as trivalent, with its 4f electrons held in the core, so their moment and levels are left out. Its PAW file is pslibrary's, regenerated with an added f projector that was set by agreement with VASP.", "The gap in r²SCAN is usually too narrow, but the 4f levels that are left out, above all Pr's and Tb's, can really lie inside a wide gap, and make the real one narrower still."], "structure": {"cell": {"a": 8.057, "b": 15.962, "c": 3.525, "beta": 101.24}, "sites": [["Ca", "4b", 0, 0.112, 0], ["Ca", "4b", 0.1206, 0.317, 0.3254], ["Dy", "2a", 0.3612, 0, 0.6748], ["B", "2a", 0.7315, 0, 0.372], ["B", "4b", 0.3085, 0.1937, 0.754], ["O", "2a", 0.1896, 0, 0.0958], ["O", "2a", 0.557, 0, 0.2755], ["O", "4b", 0.1498, 0.1727, 0.5572], ["O", "4b", 0.318, 0.4253, 0.4201], ["O", "4b", 0.3304, 0.2681, 0.9526], ["O", "4b", 0.4445, 0.1407, 0.7485]], "relaxed_in": "r²SCAN", "starting_structure": "a calculated one from the Open Quantum Materials Database"}, "values": {"powder_d_pm_per_V": 1.46, "largest_d_with_pump_and_harmonic_polarised_alike_pm_per_V": 2.18, "light_polarised_for_that_d": "at θ = 77° from z and φ = 62° from x", "d_pm_per_V": {"d12": 1.79, "d32": 1.15, "d13": -0.91, "d33": -0.67, "d11": -0.64, "d31": -0.56}, "refractive_indices_for_light_polarised": {"at θ = 27° from z and φ = 180° from x": 1.718, "along b": 1.748, "at θ = 63° from z and φ = 0° from x": 1.755}, "miller_ratio_pm_per_V": 0.175}, "ground_state": {"method": "r²SCAN", "program": "our DFT code", "energy_above_hull_meV_per_atom": 3, "magnetic_order_without_4f_moments": "none"}, "notes_on_the_results": {"notes": ["Miller's ratio is the powder's d over the cube of the mean linear susceptibility. The run bounds its own numerical error at 0.07 pm/V in an entry of d."]}, "run_times": {"this_property": ["Our DFT code, r²SCAN DFPT Raman tensors and χ⁽²⁾ with their ground state (18 atoms, 20 k-points, 24-point k-mesh for the field's response in a reduced basis): 7.3 min on 16 vCPUs (AMD EPYC)."]}}